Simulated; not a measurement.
{"formula": "CaBe2Ge2", "space_group": "P4/nmm", "property": "optical response and colour of a metal", "method": {"name": "r²SCAN", "program": "dft", "known_error": "In our tests on 21 metals, its reflectance near 633 nm missed the measured one by 4 percentage points in the median, but by 19 to 28 in copper, TiN and AuAl₂, and in an earlier test by 38 in VN."}, "notes": ["The spectrum is that of independent particles, without local fields or spin–orbit coupling. The free electrons' damping isn't calculated, but taken as 0.1 eV. The transitions between bands are smeared by 0.1 eV, and their lifetimes, which would smooth peaks and dips, are left out.", "A reflectance is a flat surface's at normal incidence, and the colour is that of its mirror reflection in daylight. They and ε are means over polarisations. The film is free-standing and has that mean ε, and the sunlight is AM1.5G. The sphere is far smaller than the wavelength, and a value for a range is a mean over photon energy. The dip is the lowest clear local minimum from 390 to 750 nm, and its place is only rough.", "The lowest plasmon is taken as the first energy at which ε₁ rises through zero with an ε₂ under 2, or under 5 if that zero is sharp. The strongest peak of energy loss can lie far higher. Over 8 eV ε₁ often grazes zero, so the plasmon can be many eV wide, and another zero could have counted. Its energy hasn't been tested against measurement."], "values": {"unscreened_plasma_energy_of_free_electrons_eV": 5.34, "least_unscreened_plasma_energy_over_polarisations_eV": 1.81, "polarisation_of_plasmon_and_onset": "across c", "lowest_plasmon_eV": 15.57, "interband_onset_eV": null, "reflectance_percent": {"450 nm": 42, "550 nm": 40, "633 nm": 39, "650 nm": 40}, "permittivity_at_633_nm": {"ε1": 6.3, "ε2": 8.6}, "dip_in_reflectance": {"wavelength_nm": 630, "reflectance_percent": 39}, "interband_ε2": {"0.5 eV": 14, "0.75 eV": 14, "1 eV": 19, "1.25 eV": 11, "1.5 eV": 9.1, "2 eV": 8.6, "3 eV": 16, "5 eV": 10}, "colour_CIELAB": {"L*": 69, "a*": 0, "b*": -3, "C*": 3}, "sunlight_absorbed_by_an_opaque_piece_percent": 48, "daylight_through_a_10_nm_film_percent": 38, "width_of_hyperbolic_range_eV": 0.28, "absorption_of_a_small_sphere_in_water_um2_per_um3": {"400 to 700 nm": 12, "700 to 1350 nm": 6.5}, "mean_interband_ε2_from_800_to_2500_nm": 14}, "structure": {"origin_choice": 2, "cell": {"a": 4.01, "c": 9.846}, "sites": [["Ca", "2c", 0.25, 0.25, 0.2453], ["Be", "2a", 0.75, 0.25, 0], ["Be", "2c", 0.25, 0.25, 0.6352], ["Ge", "2b", 0.75, 0.25, 0.5], ["Ge", "2c", 0.25, 0.25, 0.8677]], "relaxed_in": "r²SCAN", "starting_structure": "a measured one from the Crystallography Open Database"}, "ground_state": {"method": "r²SCAN", "program": "dft", "energy_above_hull_meV_per_atom": 28, "magnetic_order": "none"}, "notes_on_the_results": {"notes": ["The free electrons' plasma energy is 5.34 eV (6.4 across c and 1.8 along c). The plasmon is given for light polarised across c, where the crystal conducts best. That polarisation's ε₁ first rises through zero at 1.90 eV, but with an ε₂ of 8.9 that is too damped to count as a plasmon. The lowest zero that is sharp, or has little loss, is the plasmon at 15.57 eV.", "Up to 8 eV, the mean ε₂ of the transitions between bands has local peaks of 18 at 1.0 eV and 21 at 3.5 eV. For light polarised across c, the ε₂ of the transitions between bands is already over 1 at 0.3 eV, the lowest energy that is looked at, so no onset is given. A clear window, in which it stays under 1 just above the plasmon, is looked for only where the plasmon lies under 5 eV.", "Between 0.5 and 5 eV, a small sphere of it in water absorbs with its most prominent peak at 1.84 eV, where its cross-section for each volume is 15 μm² per μm³ and ε is −1.6 + 8.9i for the polarisation that absorbs most. By 5 eV that cross-section has risen further, to 45. The sphere's plasmon needs ε₁ near −3.5 and a small ε₂.", "From 1.06 eV to 1.34 eV the crystal is hyperbolic: ε₁ is negative for one polarisation and positive for another, and in both larger in size than ε₂. The loss matters least at 1.16 eV, where ε is −22 + 19i across c and 11 + 5.6i along c. Its lower end is set by the negative ε₁, and just beyond it ε is −26 + 26i across c. Its upper end is set by the negative ε₁, and just beyond it ε is −13 + 14i across c."]}, "run_times": {"this_property": ["r²SCAN single point with independent-particle optics (10 atoms, 384 k-points, 58 empty bands): 12 min on 4 vCPUs (AMD EPYC)."]}}